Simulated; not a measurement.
{"material": "amorphous Co₇₁P₁₈Mo₆B₅", "nominal_atomic_percent": {"B": 5.0, "Co": 71.0, "Mo": 6.0, "P": 18.0}, "how_its_cells_were_made": "The learned potential PET-OMat-S 1.0 cooled 4 melts of about 100 atoms (starting temperature 2500 to 2700 K) at 70 to 76 K/ps, with its pressure corrected to DFT's, to 45% of their starting temperature, and then to 300 K in a few ps. VASP, in r²SCAN at one k-point, with collinear spin from a ferromagnetic start, then relaxed each glass's atoms and volume at 0 K. So fast a quench leaves more disorder than a real glass has, and the composition may really crystallise or unmix.", "cell": "Number 2 of 4. One cell's values scatter about the glass's.", "atoms_in_the_cell": {"B": 5, "Co": 71, "Mo": 6, "P": 18}, "structure": {"method": "A learned potential's quench, relaxed in r²SCAN by VASP.", "cubic_cell_side_angstrom": 10.287, "positions_angstrom": {"B": [[9.23, 6.39, 0.69], [9.26, 7.96, 8.36], [6.74, 9.86, 8.49], [6.78, 4.16, 1.31], [3.7, 4.43, 2.78]], "Co": [[10.27, 7.04, 2.54], [1.36, 6.49, 0.5], [5.09, 10.13, 4.28], [1.2, 7.92, 8.33], [7.16, 4.12, 7.73], [5.24, 9.62, 9.95], [2.75, 3.42, 7.24], [5.15, 3.16, 7.35], [10.09, 9.24, 6.9], [7.85, 5.05, 10.03], [8.19, 2.85, 0.96], [2.02, 9.99, 6.62], [2.28, 4.28, 1.14], [2.52, 9.63, 4.31], [6.29, 2.08, 5.47], [6.26, 3.08, 9.65], [10.01, 2.87, 2.39], [1.67, 4.79, 9.05], [4.8, 4.27, 0.9], [1.24, 2.54, 9.12], [8.5, 2.95, 6.01], [5.52, 8.12, 7.98], [3.45, 6.76, 7.68], [9.04, 0.27, 3.0], [4.01, 6.31, 1.87], [4.09, 8.65, 6.0], [2.11, 8.2, 2.04], [5.49, 7.97, 3.16], [6.5, 4.76, 5.51], [0.74, 10.22, 1.16], [9.92, 8.2, 0.06], [1.63, 2.41, 5.49], [8.78, 9.94, 8.84], [8.53, 6.32, 4.51], [3.52, 2.32, 1.94], [9.81, 6.05, 9.01], [6.6, 9.95, 1.95], [6.11, 2.25, 1.98], [6.39, 6.14, 1.41], [7.79, 8.73, 6.96], [5.01, 1.06, 8.4], [3.94, 1.16, 6.15], [5.77, 4.34, 3.11], [8.52, 5.11, 2.24], [1.96, 3.57, 3.46], [7.77, 3.07, 3.63], [0.31, 4.06, 7.07], [2.89, 0.77, 10.13], [2.21, 6.0, 3.28], [10.14, 4.21, 0.28], [1.81, 7.71, 5.83], [0.38, 0.21, 5.04], [9.67, 1.51, 10.16], [2.26, 5.05, 5.5], [1.43, 1.23, 3.09], [3.73, 3.05, 9.45], [4.5, 6.02, 4.5], [7.13, 0.94, 10.1], [6.02, 10.17, 6.49], [3.44, 9.25, 8.29], [9.0, 3.26, 8.71], [7.28, 8.95, 4.39], [7.6, 6.48, 7.71], [7.38, 1.55, 7.72], [10.14, 4.29, 4.55], [6.18, 7.39, 5.77], [0.9, 0.02, 8.86], [9.55, 8.47, 4.66], [3.69, 7.7, 10.12], [8.28, 0.5, 5.55], [9.8, 6.83, 6.65]], "Mo": [[8.1, 7.86, 2.19], [5.51, 5.59, 8.9], [7.38, 7.88, 9.76], [3.88, 9.9, 1.99], [4.14, 3.4, 4.77], [10.04, 1.44, 7.2]], "P": [[3.46, 1.28, 3.87], [8.76, 9.92, 0.84], [0.47, 6.5, 4.6], [1.4, 2.07, 1.02], [5.48, 8.06, 1.04], [8.62, 5.04, 6.29], [1.4, 5.99, 7.32], [4.48, 5.14, 6.54], [0.49, 4.93, 2.33], [4.92, 1.39, 0.42], [9.85, 2.08, 4.46], [2.68, 1.33, 7.97], [0.64, 9.31, 3.15], [1.89, 8.85, 10.24], [3.4, 5.57, 10.0], [6.62, 6.22, 3.67], [3.44, 7.8, 3.82], [6.97, 0.94, 3.69]]}}, "density": {"method": "The volume that VASP's r²SCAN gave after the learned potential's quench.", "known_error": "Against 31 measured amorphous metals it was 3% high on average, and its root-mean-square error in a change was 9%.", "g_per_cm3": 8.19}}